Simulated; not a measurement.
{"material": "amorphous Hf₄₉Al₂₉Zr₂₂ oxynitride with 45% N", "family": "amorphous high-κ oxides", "design": {"base": "Hf", "second": "Zr", "second_percent": 22, "third": "Al", "third_percent": 29, "fourth": null, "fourth_percent": 0, "nitrogen": 45}, "nominal_atomic_percent": {"Al": 11.53, "Hf": 19.49, "N": 27.1, "O": 33.12, "Zr": 8.75}, "method": "One cell of this glass, which learned potentials quenched from the melt and DFT then relaxed. One cell's values scatter about the glass's. Springs kept the hot anions from pairing. So fast a quench leaves more disorder than a real glass has, and the composition may really crystallise or unmix. VASP then calculated the cells in r²SCAN+rVV10 at one k-point, without spin. A cell counts as relaxed if no force is over 0.15 eV/Å. A learned potential proposes how the ions follow a strain or a field, and directions in which it slides are pinned. That can leave one cell's modulus a fifth too high. The moduli are Voigt's averages, an upper bound. Neighbours are counted within 1.32 times the cation's usual distance to its three nearest anions, and their means are over the cations. The mean bond length averages each kind of bond's median. The formation energy is from the elements' crystals and molecules, whose runs had their own cutoff and k-meshes, with no correction. The electrons' responses are plain r²SCAN's. The spectrum is of independent electrons on a finer mesh, with the empty bands raised by HSE06's shift. Tauc's line is fitted where α is 30,000 to 200,000 per cm, and no gap is given where it ends well below the cells' lowest transitions. The index is at 633 nm, from ε∞ in a finite field, with that spectrum's dispersion.", "check_against_measurements": {"summary": "Against measurements on dense films and bulk glasses of oxides and oxynitrides, this method's mean error, and its root-mean-square error in a change, were: density 1% low and 5% (45 cases); Young's modulus 18% low and 21% (29 cases); index 1% high and 3% (34 cases); dielectric constant κ 3% low and 37% (76 cases); Tauc gap 13% low and 23% (31 cases, and 1 with no value). Over amorphous materials of all sorts, they were 1% high and 2% for 50 bond lengths, and 1% high and 13% for 53 coordination numbers. No formation energy or thermal conductivity was compared.", "properties": {"density": {"bar": "met", "least_change_taken_as_resolved": "12%"}, "Young's modulus": {"bar": "missed, with an error in a change of 21% (23% among films), against a bar of 11% and 64% for predicting no change", "least_change_taken_as_resolved": "26%"}, "refractive index": {"bar": "missed, with an error in a change of 4.1% among films, against a bar of 3.5% and 19% for predicting no change", "least_change_taken_as_resolved": "7%"}, "dielectric constant κ": {"bar": "missed, with an error in a change of 37% (45% among films), against a bar of 15% and 90% for predicting no change", "least_change_taken_as_resolved": "57%"}, "Tauc gap": {"bar": "missed, with an error in a change of 23%, against a bar of 9% and 39% for predicting no change", "least_change_taken_as_resolved": "26%"}, "mean bond length": {"bar": "missed, with an error in a change of 2.7% among films, against a bar of 2% and 22% for predicting no change", "least_change_taken_as_resolved": "4%"}, "mean coordination number": {"bar": "missed, with an error in a change of 13% (15% among films), against a bar of 10% and 69% for predicting no change", "least_change_taken_as_resolved": "17%"}}}, "atoms_in_the_cell": {"Al": 11, "Hf": 20, "N": 27, "O": 34, "Zr": 9}, "density_g_per_cm3": 7.502, "youngs_modulus_gpa": 170.324, "mean_coordination": 5.575, "mean_bond_length_angstrom": 2.096, "formation_energy_ev_per_atom": -2.653, "static_dielectric_constant": 22.894, "refractive_index": 2.371, "tauc_gap_ev": 3.286, "bulk_modulus_gpa": 152.951, "shear_modulus_gpa": 64.792, "electronic_dielectric_constant": 5.31, "hse06_gap_between_levels_at_gamma_ev": 3.47, "failures": [], "structure_from_the_learned_potential": {"cubic_cell_side_angstrom": 10.759, "positions_angstrom": {"Al": [[9.8, 8.06, 8.779], [10.43, 4.111, 9.273], [7.076, 6.744, 7.78], [5.099, 2.322, 10.404], [4.442, 4.971, 0.523], [7.803, 0.79, 0.629], [8.88, 3.127, 6.939], [10.128, 1.73, 2.109], [3.482, 3.098, 5.499], [1.93, 8.824, 9.872], [4.792, 1.779, 3.405]], "Hf": [[9.833, 9.521, 0.803], [2.453, 4.906, 3.337], [10.222, 3.887, 4.266], [5.21, 10.108, 1.264], [7.479, 3.839, 1.947], [8.259, 8.979, 6.364], [5.743, 6.964, 3.503], [6.87, 4.539, 5.416], [7.523, 1.118, 4.536], [8.358, 8.787, 3.323], [4.4, 4.457, 7.825], [4.889, 8.213, 8.753], [3.251, 0.651, 8.599], [0.765, 7.997, 3.842], [2.058, 3.33, 0.144], [2.0, 0.172, 1.41], [7.127, 7.317, 0.296], [5.412, 9.682, 5.811], [5.758, 1.731, 6.943], [3.191, 7.637, 1.79]], "N": [[2.811, 4.66, 6.232], [3.026, 4.41, 1.514], [0.845, 10.185, 10.484], [0.841, 7.823, 8.534], [3.124, 9.335, 8.616], [3.367, 4.464, 9.613], [5.759, 2.888, 8.732], [10.106, 1.774, 6.987], [3.815, 6.572, 7.938], [7.863, 10.122, 1.802], [8.848, 7.13, 7.495], [5.899, 3.789, 0.541], [9.138, 7.817, 10.489], [9.094, 4.626, 5.771], [7.454, 2.555, 5.978], [3.609, 6.524, 3.639], [1.136, 2.667, 5.058], [6.284, 6.37, 9.45], [6.767, 8.589, 4.656], [10.068, 8.081, 2.306], [9.439, 2.003, 3.798], [5.311, 0.836, 4.911], [6.36, 8.382, 7.366], [3.314, 1.625, 10.438], [1.425, 7.315, 5.825], [0.494, 5.061, 10.565], [3.384, 2.273, 7.215]], "O": [[0.593, 2.564, 9.267], [8.677, 2.266, 1.142], [3.983, 0.718, 2.248], [8.995, 0.29, 10.192], [7.418, 7.244, 2.311], [0.915, 9.84, 5.114], [3.394, 9.524, 0.593], [1.445, 0.403, 7.597], [8.959, 10.324, 4.743], [6.72, 4.981, 3.436], [1.391, 6.563, 2.224], [6.515, 2.232, 2.99], [5.169, 3.526, 5.95], [0.999, 2.186, 1.517], [0.606, 5.518, 4.285], [5.576, 6.202, 5.409], [9.479, 4.62, 2.483], [6.696, 5.039, 7.417], [0.478, 4.845, 7.813], [8.83, 3.702, 8.678], [5.016, 6.517, 1.217], [3.626, 8.798, 5.928], [2.017, 9.139, 2.654], [3.684, 3.113, 3.78], [6.117, 0.954, 0.225], [7.195, 0.026, 6.45], [9.598, 7.817, 4.982], [2.529, 7.28, 10.604], [10.755, 0.07, 2.207], [9.662, 9.676, 7.828], [4.911, 8.687, 2.619], [8.141, 5.275, 0.442], [5.005, 0.042, 7.773], [5.875, 8.856, 10.508]], "Zr": [[1.988, 6.056, 9.041], [1.783, 9.048, 6.909], [1.371, 2.957, 7.094], [10.434, 0.612, 8.772], [7.041, 4.418, 9.536], [10.705, 0.863, 5.159], [3.444, 6.618, 5.828], [10.141, 6.167, 1.216], [10.401, 6.316, 6.322]]}}, "structure_relaxed_by_dft": {"cubic_cell_side_angstrom": 10.748, "positions_angstrom": {"Al": [[9.789, 8.041, 8.772], [10.434, 4.101, 9.246], [7.059, 6.734, 7.768], [5.092, 2.313, 10.41], [4.437, 4.966, 0.527], [7.781, 0.782, 0.616], [8.878, 3.112, 6.935], [10.105, 1.735, 2.096], [3.531, 3.079, 5.507], [1.935, 8.832, 9.882], [4.781, 1.775, 3.397]], "Hf": [[9.813, 9.524, 0.8], [2.455, 4.869, 3.35], [10.216, 3.887, 4.242], [5.173, 10.095, 1.26], [7.472, 3.821, 1.948], [8.24, 8.97, 6.378], [5.74, 6.941, 3.497], [6.865, 4.537, 5.425], [7.506, 1.126, 4.538], [8.354, 8.773, 3.332], [4.421, 4.48, 7.833], [4.888, 8.251, 8.715], [3.25, 0.655, 8.595], [0.77, 7.982, 3.832], [2.052, 3.33, 0.139], [1.991, 0.182, 1.421], [7.103, 7.322, 0.305], [5.397, 9.681, 5.773], [5.778, 1.716, 6.976], [3.174, 7.614, 1.791]], "N": [[2.823, 4.646, 6.218], [3.004, 4.431, 1.517], [0.83, 10.188, 10.474], [0.845, 7.821, 8.535], [3.107, 9.331, 8.607], [3.385, 4.481, 9.623], [5.756, 2.891, 8.744], [10.115, 1.77, 6.955], [3.82, 6.577, 7.926], [7.867, 10.104, 1.785], [8.835, 7.108, 7.496], [5.891, 3.783, 0.551], [9.136, 7.807, 10.489], [9.093, 4.609, 5.761], [7.451, 2.546, 5.98], [3.603, 6.504, 3.639], [1.134, 2.663, 5.009], [6.275, 6.366, 9.437], [6.738, 8.588, 4.628], [10.061, 8.081, 2.301], [9.395, 2.014, 3.781], [5.284, 0.867, 4.926], [6.375, 8.384, 7.334], [3.305, 1.616, 10.447], [1.418, 7.314, 5.817], [0.505, 5.054, 10.539], [3.391, 2.248, 7.204]], "O": [[0.623, 2.563, 9.243], [8.658, 2.253, 1.128], [3.955, 0.704, 2.265], [8.967, 0.287, 10.159], [7.415, 7.235, 2.313], [0.918, 9.825, 5.091], [3.368, 9.512, 0.578], [1.447, 0.406, 7.591], [8.937, 10.32, 4.736], [6.728, 4.97, 3.439], [1.377, 6.56, 2.221], [6.5, 2.207, 2.972], [5.189, 3.522, 5.977], [0.993, 2.194, 1.518], [0.61, 5.525, 4.289], [5.582, 6.202, 5.415], [9.491, 4.601, 2.454], [6.694, 5.029, 7.416], [0.494, 4.833, 7.791], [8.832, 3.687, 8.67], [5.018, 6.514, 1.215], [3.629, 8.787, 5.951], [2.022, 9.129, 2.651], [3.703, 3.128, 3.782], [6.095, 0.942, 0.233], [7.173, 0.026, 6.429], [9.572, 7.813, 4.98], [2.508, 7.278, 10.603], [0.003, 0.079, 2.227], [9.664, 9.659, 7.82], [4.9, 8.669, 2.609], [8.108, 5.281, 0.462], [5.009, 0.01, 7.787], [5.856, 8.853, 10.487]], "Zr": [[1.986, 6.064, 9.043], [1.764, 9.046, 6.92], [1.383, 2.944, 7.056], [10.42, 0.614, 8.762], [7.051, 4.42, 9.539], [10.693, 0.855, 5.119], [3.427, 6.605, 5.822], [10.136, 6.168, 1.204], [10.379, 6.309, 6.304]]}}, "run_times": ["melt and quench on the learned potential PET-MAD-S 1.6 (with VASP's single points, to correct its pressure), 6 runs (101 to 103 atoms): 3,664 to 6,829 s each on 4 vCPUs (AMD EPYC, Intel Xeon).", "r²SCAN+rVV10 relaxation in VASP, 6 runs (101 to 103 atoms): 317 to 1,839 s each on 16 vCPUs (AMD EPYC, Intel Xeon).", "r²SCAN response to a field in VASP, 4 runs (101 to 103 atoms): 1,100 to 1,935 s each on 16 vCPUs (AMD EPYC, Intel Xeon).", "r²SCAN+rVV10 force constants in VASP, 4 runs (101 to 103 atoms): 499 to 764 s each on 16 vCPUs (AMD EPYC, Intel Xeon).", "r²SCAN+rVV10 elastic constants in VASP, 6 runs (101 to 103 atoms): 831 to 1,487 s each on 16 vCPUs (AMD EPYC, Intel Xeon).", "HSE06 levels in VASP, 4 runs (101 to 103 atoms): 164 to 308 s each on 16 vCPUs (AMD EPYC, Intel Xeon).", "r²SCAN optical spectrum in VASP, 4 runs (101 to 103 atoms): 614 to 989 s each on 16 vCPUs (AMD EPYC, Intel Xeon)."]}